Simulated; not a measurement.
{"formula": "Ba3CdTa2O9", "space_group": "P-3m1", "property": "point defect", "of": {"defect": "F on O's site", "site": ["O", "6i", 0.1767, 0.8233, 0.6864]}, "method": {"name": "HSE06 supercell at one k-point, with the atoms held where r²SCAN left them after a search in PBEsol, and corrected for its size", "program": "VASP 6.6.1, with our DFT code for the band gap and the permittivities, and pydefect 0.10.1 for the correction"}, "notes": ["Charges from +1 to −1 were calculated, in a supercell of 90 atoms whose images lie 10.2 Å apart. There, at one mean-value k-point, away from Γ, VASP relaxed eleven defect structures with PBEsol, and then, with r²SCAN, the best at each charge that the defect held. A relaxation stops, often at its first step in the second functional, once it is predicted to gain under 4 meV more in the first or 8 meV in the second, and that gain is counted. One that runs out of steps may have up to 50 meV left. The size correction (after Kumagai and Oba) uses a static permittivity of 32 to 52 by axis. Of two sites it is on the one that is lowest at a charge of +1, by 0.33 eV in PBEsol. Its other charges were started only there, and on another site its levels may differ.", "Only the nearest neighbours are listed, so longer bonds may be left out.", "In such a compound of Ta, HSE06's gap may be too wide as well as too narrow, and the levels' depths err with it.", "The remaining notes are on the crystal's structure and ground state.", "In a wide-gap oxide of Ti, V, Nb, Ta, Mo or W, the gap in r²SCAN is typically 0 to 15% below the measured edge of absorption, by our tests.", "With spin–orbit coupling a gap in r²SCAN is usually too narrow, so it needn't be nearer the real one than the gap without."], "caution": "Some of these results are doubtful; see the notes after them.", "structure": {"cell": {"a": 5.885, "c": 7.273}, "sites": [["Ba", "1a", 0, 0, 0], ["Ba", "2d", "1/3", "2/3", 0.3369], ["Cd", "1b", 0, 0, 0.5], ["Ta", "2d", "1/3", "2/3", 0.832], ["O", "3e", 0.5, 0, 0], ["O", "6i", 0.1767, 0.8233, 0.6864]], "relaxed_in": "r²SCAN", "starting_structure": "a calculated one from the Materials Project"}, "values": {"host_band_gap_eV": 5.09, "stable_charges": [1, 0], "transition_levels": [{"charges": "+1/0", "above_valence_band_eV": null, "below_conduction_band_eV": null}]}, "ground_state": {"method": "r²SCAN", "program": "our DFT code", "energy_above_hull_meV_per_atom": 0, "magnetic_order": "none"}, "notes_on_the_results": {"notes": ["VASP then ran HSE06 on two of the defect's structures and on the perfect cell, with the atoms held. Those are the states that were stable in r²SCAN or might become so, and the hybrid hasn't tested any other charge. The valence-band top is the perfect cell's highest level, moved by r²SCAN's step from its k-point to the true top, and the gap of 5.1 eV is HSE06's by our DFT code. These values leave out spin–orbit coupling, which narrows the ground state's gap by 0.14 eV.", "A carrier is widely spread in the hybrid. In so small a cell its exchange with itself and the size correction then make its level too deep, so that isn't settled.", "As the Fermi level rises through the gap, the defect's charge goes from +1 to 0. (+1/0) isn't settled, and came out 5.02 eV above the valence-band top and 0.07 eV below the conduction-band bottom. No negative state was found to be stable in the gap.", "Counting from the valence-band top, the study from r²SCAN's energies, in the same gap, has (+1/0) not settled.", "At a charge of +1, it has 1 Ta at 2.13 Å, 1 Cd at 2.31 Å and 3 Ba at 2.88 to 3.01 Å, where O had 1 Ta at 1.92 Å, 1 Cd at 2.25 Å and 3 Ba at 2.91 to 2.95 Å. At a charge of 0, with one unpaired electron and 71% of the atoms' spin on six Ta, it has 1 Ta at 2.13 Å, 1 Cd at 2.31 Å and 3 Ba at 2.86 to 3.03 Å, where O had 1 Ta at 1.92 Å, 1 Cd at 2.25 Å and 3 Ba at 2.91 to 2.95 Å.", "At a charge of 0 a carrier has a wide orbital, which in so small a cell gains up to 0.10 eV too much by exchange with itself, so it may be bound that much less. At a charge of 0 the structure wasn't relaxed in the hybrid, and may spread the electron too far in so polar a crystal, so its level may be deeper.", "At a charge of −1 the extra electrons spread widely from each of the search's usual starting structures that settled in PBEsol, whose conduction band lies too low. So four distorted starting structures were relaxed again at a k-point where that band lies 0.16 eV higher. None gave a settled structure with those electrons localised in the gap. A DX centre isn't ruled out."], "on_the_method": {"known_error": "Twenty donors' levels were 0.13 eV from measured ones on average, but the eight deeper than 0.1 eV were 0.3 off and the worst 1.2."}}, "run_times": {"this_property": ["Our DFT code, r²SCAN single point (15 atoms, 4×4×4 k-mesh): 4 s on 4 vCPUs (AMD EPYC 9R45).", "Our DFT code, HSE06 single point with band energies (15 atoms, 36 k-points, bands at 3 k-points): 76 s on 16 vCPUs (Intel Xeon).", "Our DFT code, r²SCAN single point with band energies (15 atoms, 100 k-points, bands at 4 k-points): 16 s on 4 vCPUs (Intel Xeon).", "Our DFT code, r²SCAN DFPT Γ-point phonons, permittivity and Born charges with their ground state (15 atoms, 4×4×4 k-mesh, further k-points of its own for the field's response): 34 s on 16 vCPUs (AMD EPYC).", "pydefect, finite-size charge corrections, 14 runs: 1 to 4 s each on 4 vCPUs, summing to 36 s.", "Its runs, timed or not, include those on the perfect crystal, and the semilocal search for the defect's structures."]}}